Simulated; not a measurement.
{"formula": "Li4GeSe4", "space_group": "Cmcm", "property": "refractive index and optical absorption", "method": {"name": "r²SCAN by independent particles, moved to HSE06's gap, without excitons, local fields, phonons or spin–orbit coupling", "program": "dft", "known_error": "In our tests on 54 crystals with direct gaps over 1.2 eV, it missed the refractive index measured below the gap by 3% on average, while Abbe numbers were about a quarter too high, and absorption near the edge was often only half the measured."}, "notes": ["The onsets share the error of HSE06's gap. In our tests on 150 semiconductors to which it gave 1 to 4 eV, HSE06 missed the measured gap by 0.3 eV on average, and was up to about 1 eV too narrow in ionic ones.", "Coordinates of k are in the reciprocal axes of the conventional cell.", "The remaining notes are on the crystal's structure and ground state.", "The gap in r²SCAN is typically 20 to 30% too narrow, by our tests."], "structure": {"cell": {"a": 10.041, "b": 9.597, "c": 8.196}, "sites": [["Li", "8e", 0.1677, 0, 0], ["Li", "8g", 0.1529, 0.2652, 0.25], ["Ge", "4c", 0, 0.6594, 0.25], ["Se", "8f", 0, 0.2011, 0.5111], ["Se", "8g", 0.1986, 0.5293, 0.25]], "relaxed_in": "r²SCAN", "starting_structure": "a calculated one from the Alexandria database"}, "values": {"refractive_index_at_long_wavelengths": 2.22, "electronic_permittivity": 4.92, "refractive_index_at_589_nm": 2.36, "refractive_index_at_589_nm_by_polarisation": {"along a": 2.38, "along b": 2.34, "along c": 2.36}, "birefringence_at_long_wavelengths": 0.044, "birefringence_at_589_nm": 0.044, "abbe_number": null, "onset_of_direct_absorption_at_1_per_μm_eV": 2.76, "onset_above_band_gap_eV": 0.42, "onset_of_direct_absorption_at_10_per_μm_eV": 3.38, "direct_absorption_at_589_nm_per_μm": 0, "efficiency_of_an_ideal_solar_cell_0.5_μm_thick_by_direct_absorption_percent": 7.2}, "ground_state": {"method": "r²SCAN", "program": "dft", "energy_above_hull_meV_per_atom": 40, "magnetic_order": "none"}, "notes_on_the_results": {"notes": ["Every transition is moved up by 0.58 eV, which makes the least direct gap 2.53 eV, as in HSE06. The band gap in HSE06 is 2.33 eV, and without phonons nothing is absorbed between the two.", "The transition across r²SCAN's least direct gap, at a point near k = (0, 0.72, 0), is weak: its Kane energy 2|p|²/m is 0.02 eV, as a mean over polarisations (0.00 along a, 0.00 along b and 0.07 along c). The first transition at that point whose mean Kane energy is 1 eV or more lies 1.31 eV higher.", "Some polarisation reaches 1 per μm at 2.69 eV, and at 2.83 eV all of them do, a spread of 0.13 eV. By axis, it is first reached at 2.77 eV along a, 2.83 eV along b and 2.69 eV along c.", "Up to 10 eV, the mean ε₂, smoothed by 0.1 eV, has peaks of 3.2 at 4.1 eV and 9.7 at 6.3 eV.", "The mean index rises by 0.1514 from 656 to 486 nm, for an Abbe number of 9.0, which doesn't count, since the crystal absorbs at or near those wavelengths.", "Sunlight (AM1.5G) offers 8.4 mA/cm² above the band gap of 2.33 eV, of which a film 500 nm thick on a mirror, with no reflection at its front, absorbs 3.9 by direct transitions. With only the radiative loss of a perfect absorber with that gap, a film's efficiency would be 7.2%.", "The remaining notes are on the crystal's structure and ground state.", "The crystal lies 40 meV per atom above another structure of this formula, one built by analogy with a form of Na₄SnSe₄, in space group P4_2/nmc."]}, "run_times": {"this_property": ["HSE06 single point with band energies (18 atoms, 32 k-points, bands at 1 k-point): 19 s on 16 vCPUs (AMD EPYC).", "r²SCAN single point with independent-particle optics (18 atoms, 48 k-points, 165 bands, k·p interpolation between the k-points): 2.0 min on 4 vCPUs (Intel Xeon).", "r²SCAN single point with independent-particle optics (18 atoms, 48 k-points, 1 k-point for the optics, 30 empty bands): 29 s on 4 vCPUs (Intel Xeon).", "Together these used 15 vCPU-minutes."]}}